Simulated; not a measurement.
{"formula": "CuAlP2Se6", "space_group": "R3", "property": "point defect", "of": {"defect": "I on Se's site", "site": ["Se", "9b", 0.0105, 0.3477, 0.1454]}, "method": {"name": "r²SCAN+rVV10 supercell at one k-point, searched from several starting structures in PBEsol, corrected for its size, and set against HSE06's band edges", "program": "VASP 6.6.1, with our DFT code for the band edges and the permittivity, and pydefect 0.10.1 for the correction", "known_error": "Twenty donors' levels were 0.15 eV from measured ones on average, but the seven deeper than 0.1 eV were 0.4 off and the worst 1.4; formation energies were 0.5 eV off for Schottky and Frenkel pairs, nearly all in halides, and a like calculation of neutral oxygen vacancies was 0.8 eV off."}, "notes": ["Charges from +1 to −3 were calculated, in a supercell of 50 atoms whose images lie 9.9 Å apart. There, at one mean-value k-point, away from Γ, VASP relaxed 20 defect structures with PBEsol, and then, with r²SCAN+rVV10, the best at each charge that the defect held. A relaxation stops, often at its first step in the second functional, once it is predicted to gain under 4 meV more in the first or 8 meV in the second, and that gain is counted. One that runs out of steps may have up to 50 meV left. The size correction (after Kumagai and Oba) uses a static permittivity of 5.6 to 12.8 by axis. Of two sites it is on the one that is lowest at a charge of +1, by 0.16 eV in PBEsol. Its other charges were started only there, and on another site its levels may differ.", "Only the nearest neighbours are listed, so longer bonds may be left out.", "The remaining notes are on the crystal's structure and ground state.", "r²SCAN+rVV10 puts Cu's and Ag's filled d levels too high, so such a compound's gap is typically 0.6 to 1.1 eV too narrow, and can close."], "caution": "Some of these results are doubtful; see the notes after them.", "values": {"stable_charges": null, "transition_levels": null, "formation_energy_with_fermi_level_at_valence_band_top_eV": null, "formation_energy_with_fermi_level_in_mid_gap_eV": null}, "structure": {"cell": {"a": 6.299, "c": 20.07}, "sites": [["Cu", "3a", 0, 0, 0], ["Al", "3a", 0, 0, 0.4033], ["P", "3a", 0, 0, 0.6747], ["P", "3a", 0, 0, 0.7848], ["Se", "9b", 0.0105, 0.3477, 0.1454], ["Se", "9b", 0.0252, 0.6497, 0.9774]], "relaxed_in": "r²SCAN+rVV10", "starting_structure": "a calculated one from the Materials Project"}, "ground_state": {"method": "r²SCAN+rVV10", "program": "our DFT code", "energy_above_hull_meV_per_atom": 0, "magnetic_order": "none"}, "notes_on_the_results": {"notes": ["The band edges are HSE06's, by our DFT code, 2.3 eV apart. Aligned by the mean electrostatic potential, HSE06's valence-band top lies 0.41 eV below r²SCAN+rVV10's, and its conduction-band bottom 0.21 eV above r²SCAN+rVV10's, whose gap is 1.65 eV with the supercell's settings. Unless it is said below, a deep level stays put while those edges move, so its depth changes by that edge's shift.", "The defect's levels aren't settled, since at a charge of −3 the whole cell rearranged. Started from the same rearrangement, the perfect supercell gains nothing that matters in PBEsol, so the rearrangement is the defect's own, and reaches too far for this cell.", "The study goes on without counting those runs of the defect, so none of the numbers below is settled. That leaves no calculated state at a charge of −3, though one there may be stable. It may lie far lower, so any formation energy below may be far too high, and any charge beyond those that were calculated is a guess. As the Fermi level rises through the gap, the defect's charge goes from +1 to −1. (+1/−1) lies 1.40 eV above the valence-band top and 0.86 eV below the conduction-band bottom. It takes more than one electron at once, but there the charge 0 lies 0.03 eV higher, so near that a negative U isn't shown. A missing state could only deepen the donor level.", "At a charge of +1, it has 1 P at 2.51 Å and 1 Al at 2.87 Å, where Se had 1 P at 2.19 Å and 1 Al at 2.53 Å. At a charge of −1, it has 1 Al at 2.58 Å and 1 P at 3.09 Å, where Se had 1 P at 2.19 Å and 1 Al at 2.53 Å, and lies 0.7 Å off the site, and one Se atom has moved 0.9 Å away from the defect's site.", "Formation energy, not settled: 1.81 eV with the Fermi level in mid-gap (0.68 eV at the valence-band top and 1.22 eV at the conduction-band bottom), under the conditions of growth that favour the defect most, with chemical potentials, counted from the elements at 0 K, of −1.06 eV for I and −0.13 eV for Se, in equilibrium with I₂ gas at 1000 K and 1 bar, solid Cu₂P₇ from the Materials Project, solid CuAl₅Se₈ (structure by analogy) and solid CuP₂Se from OQMD.", "At a charge of −1 the defect can capture a hole from the valence-band top, which frees 1.37 eV. Its luminescence isn't settled, since its levels aren't, so these numbers are only for information. The atoms then move, by 5.7 amu^½ Å in mass-weighted distance, and give 0.34 eV to phonons, so the emission peaks at 1.04 eV. Of that relaxation, 0.04 eV is the correction for the cell's size, mostly for the ions' polarisation beyond it. The motion and its forces are only those within the cell. By the forces that set off that motion, the phonons' mean energy is 16 meV, and so the Huang–Rhys factor is 21. That makes the band 0.17 eV wide at half its height in the cold, and 0.32 eV at 300 K. The two states' parabolas cross 0.80 eV up, which is the classical barrier to capture without light. Any error in HSE06's gap passes into these energies. This capture is at the level (0/−1), 1.37 eV above the valence-band top and 0.89 eV below the conduction-band bottom. That isn't among the levels above, since the state at a charge of 0 misses being stable by 0.03 eV where it comes nearest. In that state, with one unpaired electron and 58% of the atoms' spin on one I and one P, it has 1 Al at 2.70 Å and 1 P at 2.86 Å, where Se had 1 P at 2.19 Å and 1 Al at 2.53 Å, and lies 0.4 Å off the site.", "At a charge of −3 at least one starting structure didn't settle, or rearranged the whole cell, and is left out.", "These further numbers aren't settled. A state at a charge of −3 isn't counted, since the whole cell rearranged. If it is counted, then by r²SCAN+rVV10's own states, at +1, 0, −1, −2 and −3, (−1/−3) lies 0.07 eV below the conduction-band bottom.", "The remaining notes are on the crystal's structure and ground state.", "The crystal's relaxation moved far from the starting structure."]}, "run_times": {"this_property": ["Our DFT code, r²SCAN single point, 2 runs (10 atoms): 11 s (50 k-points) and 23 s (196 k-points) on 4 vCPUs (AMD EPYC).", "Our DFT code, r²SCAN single point with band energies, 4 runs (10 atoms): from 14 s (50 k-points, bands at 25 k-points) to 20 s (50 k-points, bands at 64 k-points) on 4 vCPUs (AMD EPYC), summing to 66 s.", "Our DFT code, HSE06 single point with band energies (10 atoms, 50 k-points, bands at 3 k-points): 74 s on 16 vCPUs (Intel Xeon).", "Our DFT code, r²SCAN DFPT Γ-point phonons, permittivity and Born charges with their ground state (10 atoms, 81 k-points, further k-points of its own for the field's response): 62 s on 16 vCPUs (AMD EPYC).", "pydefect, finite-size charge corrections, 22 runs: 1 to 4 s each on 4 vCPUs (AMD EPYC), summing to 51 s.", "Its runs, timed or not, include those on the perfect crystal, and any on an element, but not those behind its hull of competing phases."]}}